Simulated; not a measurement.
{"formula": "CaFe2O2(PO4)2", "space_group": "Fddd", "property": "magnetic moments under pressure", "method": {"name": "r²SCAN+U (U = 2.5 eV on Fe), from cells of slightly less and more volume with the shape and atoms relaxed, at 0 K", "program": "dft", "known_error": "In our tests of r²SCAN on three strongly magnetic metals, the net moment's fall with pressure was within 12% of the measured one in two of them, but three times too small in YFe₂, and in 29 crystals whose d ln m/d ln V was 1 or more, another meta-GGA found no magnetic order in half, and typically differed by a factor of two in the rest."}, "notes": ["The remaining notes are on the crystal's structure and ground state.", "r²SCAN+U can choose the wrong magnetic order, or give one to a crystal that really has none."], "caution": "Some of these results are doubtful; see the notes after them.", "values": {"log_moment_slope_with_log_volume": 0.26, "hydrostatic_bulk_modulus_GPa": 122}, "structure": {"origin_choice": 2, "cell": {"a": 7.266, "b": 11.534, "c": 15.581}, "sites": [["Ca", "8a", 0.125, 0.125, 0.125], ["Fe", "16d", 0.5, 0.5, 0.5], ["P", "16g", 0.125, 0.125, 0.3323], ["O", "16g", 0.125, 0.125, 0.5495], ["O", "32h", 0.0443, 0.3675, 0.5242], ["O", "32h", 0.109, 0.0178, 0.859]], "relaxed_in": "r²SCAN+U (U = 2.5 eV on Fe)", "starting_structure": "a calculated one from the Alexandria database"}, "ground_state": {"method": "r²SCAN+U", "program": "dft", "energy_above_hull_meV_per_atom": 118, "magnetic_order": "ferromagnetic", "kind_of_order_is_decided_in_this_method": false}, "notes_on_the_results": {"notes": ["With 2% less and more volume (steps of 0.02 in ln V), and the shape and atoms relaxed, in the same magnetic order, the pressure changes by +2.55 and −2.34 GPa, which is a bulk modulus of 122 GPa. Each 1% of volume changes a by 0.24%, b by 0.47% and c by 0.29%.", "The integral of the spin density's size, which is 0.62 μB per atom, changes by −0.56% when squeezed and by +0.49% when stretched, so d ln m/d ln V is 0.26. The net moment doesn't change.", "Its elastic constants didn't settle whether the structure is mechanically stable, and these results are for it with its symmetry kept.", "The remaining notes are on the crystal's structure and ground state.", "Started from a learned potential's guess instead, DFT relaxes the crystal into another form, with space group Fddd and 11.07 Å³ per atom, which is 65 meV per atom lower, and which the energy above the hull doesn't count.", "The magnetic order is undecided, since the lowest states are too close to rank with confidence.", "The gap depends on the order: in r²SCAN+U and on the same k-points, another state, with opposed spins and no net moment, has a gap of 0.45 eV.", "The crystal comes out as a metal with its U, which suits insulators: a U favours moments, and an order of charges or orbitals that would open a gap can be missed."]}, "run_times": {"this_property": ["r²SCAN+U relaxation in a fixed cell, 8 runs (30 atoms, 360 k-points, spin-polarised): from 58 s to 4.0 min (both of those: 4 steps) on 16 vCPUs, summing to 18 min."]}}